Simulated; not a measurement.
{"formula": "La2Cu3Ga4Sn", "space_group": "P-4m2", "property": "relaxed structure and formation energy", "method": {"name": "r²SCAN", "program": "dft", "known_error": "On alloys and other crystals with few anions or none in our tests, it missed measured formation enthalpies by 0.05 eV per atom and volumes by 1.5% on average. Its competing phases and elements may have used any of our builds. Put on one zero, their energies agreed within 0.13 meV per atom in nine of ten, but about one magnetic run in fifty ended in another state."}, "notes": ["A learned potential took the relaxation's first steps, and DFT finished it. No distortion of lower symmetry was looked for, except any that an order of spins or orbitals brings, so the crystal may be unstable against one.", "The values with spin–orbit coupling rest on a further run, with no atom moved. All the others leave it out.", "The hull is built from a list of measured and predicted phases of these elements, in the same method. Most of those were relaxed by a learned potential and then loosely by DFT, which in a few left the potential's cell as it was.", "In our tests the cohesive energies of 22 transition metals missed by 0.4 eV per atom on average, and a compound carries its elements' errors in proportion.", "The states at the Fermi level are averaged over about 0.1 eV.", "A label such as Cu1 counts that element's sites, in the structure's order.", "The formation energy is relative to double hcp La, fcc Cu, α-Ga and grey Sn.", "Our list of phases has no other structure of this formula, so none was compared.", "r²SCAN puts grey tin, the reference for Sn, about 0.1 eV per atom too far below white tin, the metal (against the real difference in Mehl et al., arXiv:2010.07168). So a metal's formation energy can be about 0.1 eV too high for each Sn atom, as our fit to measured intermetallics also finds, with a wide scatter. That changes its energy above the hull only where elemental Sn is a competing phase."], "structure": {"cell": {"a": 4.283, "c": 10.595}, "sites": [["La", "2g", 0, 0.5, 0.2647], ["Cu", "1a", 0, 0, 0], ["Cu", "2g", 0, 0.5, 0.6197], ["Ga", "1c", 0.5, 0.5, 0.5], ["Ga", "1d", 0, 0, 0.5], ["Ga", "2g", 0, 0.5, 0.8459], ["Sn", "1b", 0.5, 0.5, 0]], "relaxed_in": "r²SCAN", "before_relaxation": {"source": "a calculated one from the Alexandria database", "space_group": "P-4m2", "cell": {"a": 4.305, "c": 10.72}, "sites": [["La", "2g", 0, 0.5, 0.263], ["Cu", "1a", 0, 0, 0], ["Cu", "2g", 0, 0.5, 0.6206], ["Ga", "1c", 0.5, 0.5, 0.5], ["Ga", "1d", 0, 0, 0.5], ["Ga", "2g", 0, 0.5, 0.845], ["Sn", "1b", 0.5, 0.5, 0]]}}, "values": {"formation_energy_eV_per_atom": -0.517, "energy_above_hull_meV_per_atom": 41, "cohesive_energy_eV_per_atom": 3.93, "band_gap_eV": 0.0, "states_at_fermi_level_per_eV_per_atom": 0.37, "unenhanced_sommerfeld_coefficient_mJ_per_K2_per_mol_of_atoms": 0.86, "density_g_per_cm3": 7.4, "volume_Å3_per_atom": 19.44, "magnetic_order": "none", "formation_energy_with_spin_orbit_eV_per_atom": -0.518, "band_gap_with_spin_orbit_eV": 0.0, "states_at_fermi_level_with_spin_orbit_per_eV_per_atom": 0.37, "dimensions_of_bonding": 3, "is_polar": false, "nearest_neighbours_Å": {"Cu–Ga": 2.4, "Ga–Sn": 2.69, "La–Ga": 3.25}, "neighbours": {"La": "8 Ga (4 at 3.25 and 4 at 3.29 Å), 6 Cu (4 at 3.27 and 2 at 3.53 Å) and 2 Sn at 3.53 Å", "Cu1": "4 Ga at 2.69 Å, 4 Sn at 3.03 Å and 4 La at 3.53 Å [distorted cuboctahedron]", "Cu2": "5 Ga (1 at 2.40 and 4 at 2.49 Å) and 4 La at 3.27 Å", "Ga1 and Ga2": "4 Cu at 2.49 Å, 4 Ga at 3.03 Å and 4 La at 3.29 Å", "Ga3": "3 Cu (1 at 2.40 and 2 at 2.69 Å), 2 Sn at 2.69 Å and 4 La at 3.25 Å", "Sn": "4 Ga at 2.69 Å, 4 Cu at 3.03 Å and 4 La at 3.53 Å [distorted cuboctahedron]"}, "shortest_distances_of_other_pairs_Å": {"Cu–Cu": 3.95}, "lowest_mixture_of_other_formulas": [{"formula": "LaCuGa3", "space_group": "I4mm", "share_of_atoms": 0.609, "formation_energy_eV_per_atom": -0.608}, {"formula": "LaCu2Sn2", "space_group": "P4/nmm", "share_of_atoms": 0.152, "formation_energy_eV_per_atom": -0.501, "structure_is_from": "the Materials Project"}, {"formula": "LaCu9Ga4", "space_group": "I4/mcm", "share_of_atoms": 0.122, "formation_energy_eV_per_atom": -0.272, "structure_is_by_analogy": true}, {"formula": "LaCuSn", "space_group": "P6_3/mmc", "share_of_atoms": 0.117, "formation_energy_eV_per_atom": -0.668, "structure_is_from": "the Materials Project"}], "energy_above_that_mixture_meV_per_atom": 41}, "notes_on_the_results": {"notes": ["No lower state came from starting with parallel or opposed spins."]}, "run_times": {"relaxation_and_ground_state": ["The learned potential PET-MAD, first guess at the structure, which DFT may not use (10 atoms): 11 s on 4 vCPUs (AMD EPYC).", "r²SCAN single point, 8 runs (10 atoms): from 14 s (192 k-points, light settings) to 36 s (192 k-points, spin-polarised, light settings) on 4 vCPUs (AMD EPYC), summing to 3.0 min.", "r²SCAN single point, 4 runs (20 atoms, spin-polarised, light settings): from 20 s (98 k-points) to 32 s (96 k-points) on 16 vCPUs (AMD EPYC), summing to 98 s.", "r²SCAN relaxation (10 atoms, 196 k-points, 5 steps): 31 s on 4 vCPUs (AMD EPYC).", "r²SCAN single point with band energies (10 atoms, 256 k-points, bands at 115 k-points): 13 s on 16 vCPUs (AMD EPYC).", "r²SCAN single point with density of states (10 atoms, 147 k-points, 1,176-point k-mesh for the density of states): 10 s on 16 vCPUs (AMD EPYC).", "r²SCAN+SOC single point with density of states (10 atoms, 147 k-points, 1,176-point k-mesh for the density of states): 46 s on 16 vCPUs (AMD EPYC).", "Together these used 59 vCPU-minutes."]}}